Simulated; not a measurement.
{"formula": "SrV2O6", "space_group": "C2/c", "property": "Seebeck coefficient against doping and temperature", "of": {"carriers": "holes"}, "method": {"name": "Boltzmann equation at a constant relaxation time, on HSE06's bands with spin–orbit coupling, as our own script fitted them to its levels and r²SCAN's", "program": "The DFT code and BoltzTraP2 26.3.1", "known_error": "In our only tests with gaps over 1 eV in r²SCAN, on three oxides and TiCoSb, whose gaps reach 2.2 eV, it fell short of all 14 measured coefficients, typically by a third."}, "notes": ["BoltzTraP2 interpolated the bands from 131 k-points that symmetry leaves distinct, and misses further points near the edges by about 3 meV.", "Each mass is that of one parabolic band with as many holes and the same conductivity or Seebeck coefficient.", "The values without an axis are for grains of all orientations side by side. In so low a symmetry the axes are the conductivity's principal ones, which are found anew at each doping and temperature.", "While one sign of carrier conducts, the coefficient depends on how the relaxation time changes with energy, and not on its length. The second set of values has scattering in proportion to the density of states, which in doped crystals missed measurements by more, nearly always falling short, and sometimes had the wrong sign.", "Doping only moves the Fermi level in the static crystal's bands, which is crude at 10²¹ per cm³. Phonon drag and polarons are left out, and whether the crystal can be so doped or so heated isn't calculated.", "The remaining notes are on the crystal's structure and ground state.", "In our tests on thirteen oxides of pentavalent V, the gap in r²SCAN was from 13% narrower than the measured one to 30% wider, and more often wider."], "caution": "Some of these results are doubtful; see the notes after them.", "values": {"net_doping_per_cm3": [1e+18, 1e+19, 1e+20, 1e+21], "seebeck_coefficient_microvolt_per_K": {"300 K": [766, 567, 370, 183], "600 K": [842, 644, 446, 249], "900 K": [887, 689, 490, 293]}, "seebeck_coefficient_with_scattering_by_density_of_states_microvolt_per_K": {"300 K": [701, 503, 306, 123], "600 K": [806, 608, 410, 218], "900 K": [879, 681, 483, 290]}, "seebeck_coefficient_by_axis_microvolt_per_K": {"best conducting": {"300 K": [754, 555, 358, 168], "600 K": [833, 635, 437, 242], "900 K": [893, 695, 497, 302]}, "second": {"300 K": [773, 575, 378, 196], "600 K": [849, 651, 452, 255], "900 K": [874, 675, 477, 278]}, "third": {"300 K": [813, 615, 417, 227], "600 K": [863, 665, 466, 267], "900 K": [881, 683, 484, 284]}}, "conductivity_over_relaxation_time_1e18_per_ohm_m_s": {"300 K": [0.0033, 0.033, 0.32, 2.7], "600 K": [0.0018, 0.018, 0.18, 1.7], "900 K": [0.0014, 0.014, 0.14, 1.3]}, "conductivity_over_relaxation_time_by_axis_1e18_per_ohm_m_s": {"best conducting": {"300 K": [0.0066, 0.066, 0.65, 5.3], "600 K": [0.0033, 0.033, 0.33, 3.0], "900 K": [0.0024, 0.025, 0.24, 2.3]}, "second": {"300 K": [0.0019, 0.019, 0.18, 1.6], "600 K": [0.0011, 0.011, 0.11, 1.1], "900 K": [0.00083, 0.0083, 0.082, 0.79]}, "third": {"300 K": [0.0014, 0.014, 0.14, 1.3], "600 K": [0.001, 0.01, 0.1, 1.0], "900 K": [0.0008, 0.008, 0.08, 0.78]}}, "fermi_level_below_the_valence_band_top_eV": {"300 K": [-0.18, -0.12, -0.06, 0.0], "600 K": [-0.42, -0.3, -0.18, -0.06], "900 K": [-0.67, -0.49, -0.31, -0.13]}, "conductivity_mass_in_electron_masses": {"300 K": [8.6, 8.6, 8.8, 10], "600 K": [15, 15, 16, 17], "900 K": [21, 21, 21, 22]}, "seebeck_mass_in_electron_masses": {"300 K": [8.2, 8.2, 8.2, 8.2], "600 K": [7.4, 7.5, 7.4, 7.3], "900 K": [7.0, 7.0, 7.0, 6.9]}, "highest_power_factor_over_relaxation_time_1e10_W_per_m_K2_s": {"300 K": 9.1, "600 K": 11, "900 K": 11}, "doping_at_that_power_factor_per_cm3": {"300 K": 1e+21, "600 K": 1e+21, "900 K": 1e+21}, "seebeck_coefficient_at_that_power_factor_microvolt_per_K": {"300 K": 183, "600 K": 249, "900 K": 293}, "gap_of_these_bands_eV": 4.79}, "structure": {"cell": {"a": 10.845, "b": 10.483, "c": 5.916, "beta": 109.01}, "sites": [["Sr", "4e", 0, 0.1231, 0.25], ["V", "8f", 0.2013, 0.4263, 0.2308], ["O", "8f", 0.1366, 0.0597, 0.6651], ["O", "8f", 0.1408, 0.4942, 0.45], ["O", "8f", 0.1598, 0.2757, 0.2019]], "relaxed_in": "r²SCAN", "starting_structure": "a calculated one from the Alexandria database"}, "ground_state": {"method": "r²SCAN", "program": "dft", "energy_above_hull_meV_per_atom": 22, "magnetic_order": "none"}, "notes_on_the_results": {"notes": ["The holes are so heavy that they may hop rather than move in bands, which the calculation assumes.", "The bands are r²SCAN's, corrected by a fit to HSE06's own levels at 36 k-points. Near the edges the fit misses a point that is left out of it by about 7 meV, on average.", "The bands have a gap of 4.79 eV, against a gap of 3.63 eV in r²SCAN with spin–orbit coupling.", "Within 0.3 eV of their top, the valence bands have maxima at Γ (one valley), at a point near k = (0.08, 0, −0.12) (2 valleys, 0.07 eV lower), at Γ (one valley, 0.14 eV lower), at the zone-boundary point k = (0.5, 0.5, 0) (one valley, 0.26 eV lower) and further off at other points. Here k is in the reciprocal axes of the conventional cell. Valleys with a barrier of under 15 meV between them count as one.", "The highest power factor is sought among the dopings of 10¹⁷ to 10²¹ per cm³ that give the coefficient the carriers' own sign, and leave the Fermi level within 0.5 eV of the gap. At 300, 600 and 900 K it is still rising at one of those limits.", "The remaining notes are on the crystal's structure and ground state.", "The crystal lies 22 meV per atom above another structure of this formula, a measured one (COD 1540209) in space group Pnma."]}, "run_times": {"this_property": ["r²SCAN+SOC single point with band energies, 6 runs (18 atoms, 36 k-points): from 19 s (bands at 5 k-points) to 59 s (bands at 54 k-points) on 16 vCPUs (Intel Xeon), summing to 3.9 min.", "Gaussian-process model of a hybrid's correction to the bands, 3 runs: 2 s each on 4 vCPUs (AMD EPYC), summing to 6 s.", "HSE06+SOC single point with band energies, 2 runs (18 atoms, 12 k-points, light settings): 4.1 min (bands at 12 k-points) and 5.4 min (bands at 18 k-points) on 16 vCPUs (Intel Xeon).", "BoltzTraP2, band interpolation and Boltzmann transport (18 atoms, 20 bands, 131 irreducible k-points): 9 s on 4 vCPUs (AMD EPYC).", "BoltzTraP2, band interpolation and search for valleys (18 atoms, 20 bands, 131 irreducible k-points): 4 s on 4 vCPUs (AMD EPYC).", "Together these used 3.6 vCPU-hours."]}}